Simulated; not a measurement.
{"formula": "GeS2", "space_group": "P2_1/c", "property": "relaxed structure and ground state", "method": {"name": "r²SCAN+D4", "program": "dft", "in_general": "The crystal is relaxed with density functional theory in a plane-wave PAW code, using r²SCAN+D4, with spin. That is r²SCAN, a meta-GGA functional, with the D4 correction for dispersion forces. DFT starts from a learned potential's guess (PET-MAD or PET-OMat) where that lies near the starting structure, and from the starting structure too where the guess goes far. A few collinear magnetic orders are tried wherever a moment survives, and the relaxation keeps the starting symmetry unless such an order lowers it. All this is at 0 K, for perfectly ordered crystals, without zero-point energy, spin–orbit coupling or a Hubbard U. D4 adds an attraction between pairs of atoms, whose strength goes by their elements, their numbers of neighbours and their estimated charges, and a term for triples. For many elements the pairs' strength can change abruptly with the number of neighbours, which put steps of up to 40 meV per atom in the energies of their measured crystals as we scaled the cells. Such steps turned up with Be, Na, Mg, K, Ca, Cr, Mn, Fe, Co, Ni, Rb, Sr, Tc, Ru, Pd, In, Sn, Cs, Ba, Eu, Re, Os, Tl and Pb, though seldom with some of them. Smaller ones, of up to about 7 meV per atom, also turned up with some of the other elements, most often Mo and W."}, "values": {"volume_Å3_per_atom": 26.15, "density_g_per_cm3": 2.89, "formation_energy_eV_per_atom": -0.396, "band_gap_eV": 2.74, "least_direct_gap_eV": 2.74, "magnetic_order": "none"}, "structure": {"cell": {"a": 6.736, "b": 16.153, "c": 11.537, "beta": 90.83}, "sites": [["Ge", "4e", 0.1591, 0.1529, 0.279], ["Ge", "4e", 0.1708, 0.6924, 0.7768], ["Ge", "4e", 0.3315, 0.152, 0.7206], ["Ge", "4e", 0.3385, 0.5027, 0.7055], ["S", "4e", 0.0757, 0.169, 0.6006], ["S", "4e", 0.1658, 0.6778, 0.2137], ["S", "4e", 0.174, 0.6088, 0.6243], ["S", "4e", 0.2214, 0.0369, 0.3774], ["S", "4e", 0.2729, 0.1125, 0.1068], ["S", "4e", 0.3308, 0.2442, 0.8622], ["S", "4e", 0.336, 0.0264, 0.7995], ["S", "4e", 0.4183, 0.6685, 0.901]], "relaxed_in": "r²SCAN+D4", "starting_structure": "a measured one from the Crystallography Open Database", "before_relaxation": {"space_group": "P2_1/c", "cell": {"a": 6.72, "b": 16.101, "c": 11.436, "beta": 90.88}, "sites": [["Ge", "4e", 0.157, 0.1531, 0.2787], ["Ge", "4e", 0.1734, 0.6927, 0.7777], ["Ge", "4e", 0.3286, 0.1514, 0.7202], ["Ge", "4e", 0.3396, 0.5026, 0.7057], ["S", "4e", 0.0728, 0.1681, 0.6], ["S", "4e", 0.1687, 0.6773, 0.2141], ["S", "4e", 0.1767, 0.6091, 0.6236], ["S", "4e", 0.221, 0.037, 0.3774], ["S", "4e", 0.2708, 0.1126, 0.1067], ["S", "4e", 0.3274, 0.2436, 0.8631], ["S", "4e", 0.3339, 0.0255, 0.7989], ["S", "4e", 0.4211, 0.6684, 0.902]]}}, "measured": ["Measured at an unlisted temperature: a = 6.720 Å, b = 16.101 Å, c = 11.436 Å and β = 90.88° (Dittmar and Schäfer, Acta Crystallographica B 31, 2060, 1975; COD 2106673). The relaxed volume is 1.4% larger. In the measured cell, the relaxed fractional coordinates put every atom within 0.03 Å of its measured place."], "notes_on_the_results": {"notes": ["Relaxed GeS₂: space group P2_1/c, 48 atoms in the primitive cell, 26.15 Å³ per atom, 2.89 g/cm³", "Neighbours: Ge1, Ge2, Ge3 and Ge4 have 4 S at 2.21 to 2.24 Å [GeS₄ tetrahedron, angles 97 to 116°]. S1, S2, S3, S4, S5, S6, S7 and S8 have 2 Ge at 2.21 to 2.24 Å (82 to 102° apart). The shortest Ge–Ge distance is 2.92 Å.", "The strongest bonds, judged by their lengths, form layers, and the shortest contact between those is S–S at 3.49 Å.", "DFT ends in this structure both from the starting structure and from a learned potential's guess.", "Formation energy: −0.396 eV per atom, from Ge (space group Fd-3m) and orthorhombic S₈ (space group Fddd).", "Magnetism: no moments survive from a start with parallel spins.", "Band gap (r²SCAN+D4): 2.74 eV, direct, at Γ. The valence bands are as high at a point near k = (0, 0, 0.22), to within 0.01 eV. Here k is in the reciprocal axes of the conventional cell."]}, "run_times": {"this_calculation": ["The learned potential PET-MAD, first guess at the structure, which DFT may not use (48 atoms): 14 s on 4 vCPUs (Intel Xeon).", "r²SCAN+D4 single point, 2 runs (48 atoms, 8 k-points, spin-polarised): 52 to 56 s each on 4 vCPUs (Intel Xeon 6975P-C).", "r²SCAN+D4 relaxation, 2 runs (48 atoms): 20 s (36 k-points, 2 steps) and 46 s (8 k-points, 8 steps) on 16 vCPUs.", "r²SCAN+D4 relaxation (48 atoms, 6 k-points, 6 steps): 4 s on one H100 GPU.", "r²SCAN+D4 single point with band energies, 2 runs (48 atoms, 8 k-points): 18 s (bands at 15 k-points) and 33 s (bands at 37 k-points) on 16 vCPUs (AMD EPYC).", "Together these used 39 vCPU-minutes and 4 s of an H100."]}}